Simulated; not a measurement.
{"case": "Te in place of N at the interface of Pt(311) on GaN(10-10)", "method": "The results below are calculated by density functional theory, and not measured. Each follows the name of its functional. The learned potential PET-MAD relaxed 84 starting structures. From its lowest, undistorted sites and displacements of the best, r²SCAN in our DFT code (PAW, 500 eV, Gaussian smearing of 0.1 eV) relaxed 13 to 0.02 eV/Å on a shifted 4×3 k-mesh, and gave the listed sites' values on 7×5. The slab has a dipole correction. Its two ends are held, at the distance that PET-MAD's relaxation or else the clean cell gave, unless r²SCAN's stress across it was over 0.3 GPa and so reset that. HSE06, also in our DFT code, ran on the whole cell at r²SCAN's structures. Its value is its difference from r²SCAN on 4×3, added to r²SCAN's. Taking that on 2×2 instead moves the energies and shifts that are given by up to 0.06 eV. For 4 of HSE06's sites our DFT code warned that a state with a gap or unpaired electrons might lie lower, which wasn't pursued. Band edges are the bulk crystal's in the same functional, placed in the cell by the potential at its atoms. For the lower density, only each region's lowest site, and any undistorted rival of a distorted one, were relaxed again by r²SCAN in a wider cell, with spin where they had it and values on 3×3. The meshes leave a change of under about 0.03 eV between the densities unresolved. A site has spin only where a moment is given. Nothing has spin–orbit coupling.", "check_against_measurements": "Too few measurements were found to check this method on compounds: r²SCAN missed 5 measured shifts of the barrier, all but one by hydrogen at an unknown density, by 0.06 eV (root mean square), against 0.14 eV for guessing no change. At contacts on Si and Ge the same method failed its checks of both segregation energies and shifts. No measurement tested a segregation or partition energy at a contact on a compound, which site is lowest, the barriers themselves, or any value in HSE06 or at the lower density.", "numerical_checks": "In 24 cases at contacts, r²SCAN single points in VASP came within 0.08 eV of our DFT code's for one segregation energy each and any shift, and a finer k-mesh moved those by up to 0.04 eV. A longer search found no lower site for that energy but for a form of Se in Si that only a dense sheet can take. A slab thinner by a fifth moved four dopants' energies at one contact by up to 0.07 eV from the semiconductor's interior and 0.13 eV from the metal's.", "limits": "This is one ordered interface at 0 K, with one dopant atom in each cell. It has no steps, dislocations, vacancies, clusters or second phases, which can dominate a real sample, and nothing tests whether so much of the dopant would dissolve.", "interface": "Calculated figures here are r²SCAN's, unless another method is named. Pt (fcc, space group Fm-3m, with a = 3.94 Å before straining) is laid with its (311) face on GaN(10-10), and its [1 −2 −1] direction along the semiconductor's [1 −2 1 0]. The semiconductor has r²SCAN's own lattice, and the contact is strained to fit it, by −1.1% along that direction and −2.8% across it. That leaves it under a mean compression of 3.6 GPa, which a relaxed film lacks. That stress raises a dopant's energy inside the contact by about 0.11 eV for each 5 Å³ that it adds, and does the opposite for one that shrinks the crystal. This orientation was picked because it fits a small cell, and needn't be the one in which a real film grows. The GaN ends in a plane of 3 Ga and 3 N. The next plane has 1 Pt, and the one over it 4 Pt. At the interface, 1 Pt lies off the contact's own sites, and is counted with it. The bonds from the semiconductor to the contact, up to 1.2 times the sum of the covalent radii, are 4 Ga–Pt of 2.41 to 2.87 Å and 3 N–Pt of 2.08 to 2.10 Å. The contact lacks 1 Pt, whose site 2.3 Å over the boundary is empty. The slab has 23 Å of the semiconductor under 15 Å of the contact. The contact's far face is held on the strained crystal's sites, and is bare. Hydrogen closes every bond of the semiconductor's far face. The learned potential PET-MAD searched over where the contact begins and how the two lie, with single atoms of Pt added or removed, and r²SCAN relaxed 10 of its lowest structures. The lowest of those was taken. Short anneals with that potential then found no lower arrangement of the same atoms. The search may have missed a lower structure, and kept only abrupt ones, so any mixing or further reaction of the two crystals is left out. The structure wasn't compared with a measured one.", "definitions": "The segregation energy is that of the cell with Te on the lowest site found at the interface, less that with it on the lowest found in one side's interior, both in place of N. It is negative where the dopant prefers the interface, which reaches from about 4.0 Å under the boundary to 4.1 Å over it. The boundary is the height at which GaN, below, meets Pt. The energies in sites count from that lowest site at the interface. Every cell is neutral and has one dopant, so in an interior too the dopants form a sheet. Its carriers can pass to the other side, 1 to 2 nm away, so that reference isn't a bulk crystal's at a set Fermi level. The shift is the doped cell's barrier for electrons less the clean cell's, from the electrostatic potential at the deep atoms of each side, so that it includes any band bending in the first 1 to 2 nm. The barrier for holes changes by as much the other way. A barrier lies between the Fermi level and a band edge of bulk GaN, and is negative where the Fermi level is in that band. It wasn't tried in place of Ga or Pt or as an interstitial, where it may lie lower.", "warnings": ["Inside GaN the dopant trades some charge with Pt, which lowers that reference by an amount that depends on its depth and density.", "Some of these results are doubtful; see the notes after them."], "dopant_density_in_1e14_per_cm2": 2.02, "segregation_energy_eV": {"from the interior of GaN": {"r2SCAN": -5.25, "HSE06": -5.7}}, "electron_barrier_shift_eV": {"r2SCAN": -0.28, "HSE06": -0.34}, "lowest_site_at_the_interface": {"relaxed_in": "r2SCAN", "place": "the interface", "sort": "in place of N", "height_over_the_boundary_A": 1.4, "neighbours": "7 Pt at 2.59 to 2.90 Å", "replaces_atom": 114, "moved_off_that_site_A": 2.4, "largest_move_of_another_atom_A": 2.7}, "barriers_eV": {"r2SCAN": {"clean": {"for electrons": 1.44, "for holes": 0.92}, "doped": {"for electrons": 1.16, "for holes": 1.2}}, "HSE06": {"clean": {"for electrons": 1.94, "for holes": 1.25}, "doped": {"for electrons": 1.6, "for holes": 1.59}}}, "at_a_lower_density_in_r2SCAN": {"dopant_density_in_1e14_per_cm2": 0.67, "segregation_energy_eV": {"from the interior of GaN": -4.1}, "electron_barrier_shift_eV": -0.12, "neighbours_at_the_interface": "7 Pt at 2.58 to 2.84 Å"}, "sites": [{"relaxed_in": "r2SCAN", "place": "the interior of GaN", "sort": "in place of N", "height_over_the_boundary_A": -11.9, "neighbours": "4 Ga at 2.41 to 2.46 Å", "replaces_atom": 78, "counts_as_the_interface": false, "energy_eV": {"r2SCAN": 5.25, "HSE06": 5.7}, "raises_the_upper_ends_levels_against_the_lowers_by_eV": {"r2SCAN": 2.25}}, {"relaxed_in": "r2SCAN", "place": "the sixth atomic layer of GaN", "sort": "in place of N", "height_over_the_boundary_A": -7.5, "neighbours": "4 Ga at 2.42 to 2.44 Å", "replaces_atom": 64, "counts_as_the_interface": false, "energy_eV": {"r2SCAN": 4.78}, "raises_the_upper_ends_levels_against_the_lowers_by_eV": {"r2SCAN": 1.79}}, {"relaxed_in": "r2SCAN", "place": "the third atomic layer of GaN", "sort": "in place of N", "height_over_the_boundary_A": -3.2, "neighbours": "4 Ga at 2.46 to 2.93 Å", "replaces_atom": 110, "moved_off_that_site_A": 0.5, "largest_move_of_another_atom_A": 1.2, "counts_as_the_interface": true, "energy_eV": {"r2SCAN": 2.71, "HSE06": 3.06}, "electron_barrier_shift_eV": {"r2SCAN": -0.81, "HSE06": -0.89}}, {"relaxed_in": "r2SCAN", "place": "the first atomic layer of GaN", "sort": "in place of N", "height_over_the_boundary_A": -0.2, "neighbours": "3 Pt at 2.53 to 2.93 Å and 3 Ga at 2.57 to 2.62 Å", "replaces_atom": 94, "moved_off_that_site_A": 0.9, "largest_move_of_another_atom_A": 0.7, "counts_as_the_interface": true, "energy_eV": {"r2SCAN": 0.58}, "electron_barrier_shift_eV": {"r2SCAN": -0.63}}, {"relaxed_in": "r2SCAN", "place": "the interface", "sort": "in place of N", "height_over_the_boundary_A": 0.4, "neighbours": "3 Pt at 2.70 to 3.14 Å and 3 Ga at 2.74 to 2.90 Å", "replaces_atom": 114, "moved_off_that_site_A": 1.3, "largest_move_of_another_atom_A": 2.6, "counts_as_the_interface": true, "energy_eV": {"r2SCAN": 0.14, "HSE06": 0.36}, "electron_barrier_shift_eV": {"r2SCAN": -0.81, "HSE06": -0.96}}, {"relaxed_in": "r2SCAN", "place": "the interface", "sort": "in place of N", "height_over_the_boundary_A": 0.4, "neighbours": "4 Pt at 2.48 to 2.71 Å and 2 Ga at 2.84 Å", "replaces_atom": 104, "moved_off_that_site_A": 1.5, "largest_move_of_another_atom_A": 0.9, "counts_as_the_interface": true, "energy_eV": {"r2SCAN": 0.22}, "electron_barrier_shift_eV": {"r2SCAN": -0.88}}, {"relaxed_in": "r2SCAN", "place": "the interface", "sort": "in place of N", "height_over_the_boundary_A": 1.4, "neighbours": "7 Pt at 2.59 to 2.90 Å", "replaces_atom": 114, "moved_off_that_site_A": 2.4, "largest_move_of_another_atom_A": 2.7, "counts_as_the_interface": true, "energy_eV": {"r2SCAN": 0.0, "HSE06": 0.0}, "electron_barrier_shift_eV": {"r2SCAN": -0.28, "HSE06": -0.34}}], "change_in_an_electrons_potential_energy": {"about": "In r²SCAN, with the dopant on that lowest site: the median over the other atoms in slices of 4 Å, against the deep atoms of GaN.", "height_over_the_boundary_A": [-24, -22, -18, -14, -10, -6, -2, 2, 6, 10, 14], "eV": [-0.01, -0.01, 0.0, 0.0, 0.01, 0.02, -0.01, 0.27, 0.3, 0.28, 0.28]}, "structures": {"about": "Cartesian positions in Å, both relaxed in r²SCAN. The doped one has the lowest site at the interface, and began from PET-MAD's relaxed structure. Atoms count from 1.", "cell": [[3.1829, 5.1839, 0.0], [-6.3657, 5.1839, 0.0], [0.0, 0.0, 54.2164]], "boundary_z": 32.01, "held_atoms": [1, 2, 3, 4, 17, 18, 19, 20, 33, 34, 35, 36, 49, 50, 51, 52, 53, 54, 141, 142, 149, 150, 157, 158, 165, 166], "clean": ["Ga 0.003 0.055 7.989", "N -3.180 8.450 8.123", "Ga -4.771 7.757 9.000", "N -4.771 5.823 8.976", "Ga -4.773 5.187 10.806", "N -1.590 8.416 10.818", "Ga -3.182 7.775 11.741", "N -3.182 5.823 11.734", "Ga -3.183 5.186 13.571", "N -3.183 3.232 13.575", "Ga -1.592 7.777 14.494", "N -1.592 5.824 14.492", "Ga -1.594 5.186 16.330", "N -1.594 3.233 16.331", "Ga -3.186 2.594 17.249", "N -0.002 5.825 17.249", "Ga 0.003 5.239 7.989", "N 0.003 3.266 8.123", "Ga -1.588 2.573 9.001", "N 1.595 5.823 8.976", "Ga 1.593 5.187 10.806", "N 1.593 3.232 10.818", "Ga 0.001 2.591 11.741", "N 0.001 0.639 11.734", "Ga -6.366 5.186 13.571", "N -3.183 8.416 13.575", "Ga -4.775 7.777 14.494", "N -4.775 5.824 14.492", "Ga -4.776 5.186 16.330", "N -1.594 8.417 16.331", "Ga -3.185 7.778 17.250", "N -3.185 5.825 17.249", "Ga -3.180 5.239 7.989", "N -3.180 3.266 8.123", "Ga -1.588 7.757 9.000", "N -1.588 5.823 8.976", "Ga -1.590 5.187 10.806", "N -1.590 3.232 10.818", "Ga -3.182 2.591 11.741", "N 0.001 5.823 11.734", "Ga 0.000 5.186 13.571", "N -0.001 3.233 13.575", "Ga -1.592 2.593 14.494", "N 1.591 5.824 14.492", "Ga 1.589 5.186 16.330", "N 1.589 3.233 16.331", "Ga -0.002 2.594 17.249", "N -0.002 0.641 17.249", "H 0.003 0.512 6.500", "H -3.180 8.093 7.168", "H 0.004 5.696 6.500", "H 0.003 2.909 7.168", "H -3.180 5.697 6.500", "H -3.180 2.909 7.168", "Ga -0.004 5.186 19.086", "N -0.004 3.233 19.086", "Ga -1.596 2.594 20.004", "N 1.587 5.825 20.005", "Ga 1.585 5.186 21.843", "N 1.585 3.233 21.843", "Ga -0.008 2.594 22.761", "N -0.009 0.641 22.765", "Ga 3.170 5.188 24.605", "N -3.191 8.418 24.598", "Ga -3.187 5.186 19.088", "N -3.187 3.233 19.087", "Ga -1.595 7.779 20.006", "N -1.595 5.826 20.006", "Ga -1.596 5.187 21.843", "N -1.597 3.234 21.841", "Ga -3.186 2.595 22.762", "N -0.005 5.826 22.762", "Ga -0.007 5.187 24.600", "N -0.011 3.234 24.596", "Ga -6.369 5.186 19.087", "N -3.187 8.417 19.087", "Ga -4.779 7.778 20.006", "N -4.778 5.825 20.008", "Ga -4.780 5.187 21.847", "N -1.596 8.418 21.845", "Ga -3.189 7.779 22.761", "N -3.186 5.826 22.764", "Ga -3.186 5.187 24.603", "N -3.184 3.234 24.599", "Ga 1.579 2.598 25.512", "N -4.782 5.829 25.510", "Ga -4.785 5.186 27.345", "N -1.593 8.418 27.337", "Ga -3.191 7.770 28.231", "N -3.190 5.826 28.246", "Ga -3.184 5.212 30.094", "N -3.186 3.259 30.089", "Ga -1.627 7.899 31.062", "N -1.657 5.940 31.061", "Ga -1.595 2.595 25.527", "N 1.576 5.827 25.530", "Ga 1.567 5.197 27.377", "N 1.577 3.245 27.344", "Ga 0.008 2.612 28.294", "N -0.010 0.662 28.254", "Ga -3.205 10.353 30.075", "N -3.207 8.422 30.034", "Ga -4.743 7.758 31.079", "N -4.803 5.825 30.945", "Ga -1.595 7.776 25.508", "N -1.592 5.822 25.527", "Ga -1.588 5.181 27.370", "N -1.593 3.229 27.372", "Ga -0.017 7.768 28.272", "N -0.019 5.814 28.350", "Ga -0.033 5.197 30.253", "N 0.025 3.252 30.167", "Ga -1.600 2.587 30.979", "N 1.622 5.834 31.016", "Pt 2.011 5.573 33.048", "Pt 0.577 2.207 34.222", "Pt 2.153 4.237 35.492", "Pt -5.792 6.114 36.656", "Pt -4.216 8.026 37.919", "Pt -1.785 3.054 33.333", "Pt -0.183 4.943 34.361", "Pt -1.847 1.635 35.580", "Pt -0.261 3.526 36.775", "Pt 1.338 5.441 37.948", "Pt -2.341 5.676 33.024", "Pt -1.047 7.704 34.253", "Pt -2.661 4.301 35.515", "Pt -1.091 6.170 36.737", "Pt -2.664 2.859 37.962", "Pt -4.751 4.704 32.700", "Pt -3.456 6.788 35.441", "Pt -1.843 8.773 36.655", "Pt -3.439 5.450 37.940", "Pt -3.514 8.194 33.199", "Pt -5.812 4.751 39.122", "Pt -4.232 6.637 40.386", "Pt -2.640 8.533 41.590", "Pt -4.232 5.237 42.849", "Pt -2.639 7.140 44.046", "Pt -4.255 3.844 45.312", "Pt -2.698 5.725 46.494", "Pt -1.103 7.622 47.716", "Pt -0.257 2.157 39.173", "Pt 1.342 4.051 40.374", "Pt -0.246 0.752 41.588", "Pt 1.346 2.649 42.826", "Pt -3.428 9.728 44.034", "Pt -5.047 6.437 45.300", "Pt -3.494 8.317 46.494", "Pt -5.081 5.030 47.716", "Pt -1.063 4.747 39.201", "Pt 0.533 6.641 40.410", "Pt -1.051 3.346 41.629", "Pt 0.549 5.241 42.846", "Pt -1.037 1.950 44.044", "Pt 0.526 3.844 45.300", "Pt 2.076 5.725 46.494", "Pt 0.489 2.438 47.716", "Pt -1.850 7.338 39.165", "Pt -3.448 4.044 40.408", "Pt -1.849 5.941 41.624", "Pt -0.257 7.830 42.865", "Pt -1.843 4.544 44.053", "Pt -0.274 6.433 45.310", "Pt -1.902 3.133 46.494", "Pt -0.307 5.030 47.716"], "doped": ["Ga 0.003 0.055 7.607", "N -3.180 8.450 7.741", "Ga -4.771 7.757 8.618", "N -4.771 5.823 8.594", "Ga -4.774 5.179 10.421", "N -1.592 8.408 10.436", "Ga -3.183 7.762 11.356", "N -3.183 5.810 11.350", "Ga -3.186 5.164 13.185", "N -3.186 3.211 13.191", "Ga -1.595 7.750 14.107", "N -1.595 5.798 14.107", "Ga -1.597 5.150 15.942", "N -1.598 3.197 15.945", "Ga -3.190 2.553 16.861", "N -0.006 5.784 16.862", "Ga 0.003 5.239 7.607", "N 0.003 3.266 7.741", "Ga -1.588 2.573 8.618", "N 1.595 5.823 8.594", "Ga 1.592 5.179 10.421", "N 1.591 3.224 10.436", "Ga 0.000 2.578 11.356", "N 0.000 0.626 11.350", "Ga -6.369 5.164 13.185", "N -3.186 8.394 13.191", "Ga -4.778 7.750 14.107", "N -4.777 5.798 14.107", "Ga -4.780 5.150 15.942", "N -1.598 8.381 15.945", "Ga -3.189 7.737 16.861", "N -3.189 5.784 16.862", "Ga -3.180 5.239 7.607", "N -3.180 3.266 7.741", "Ga -1.588 7.757 8.618", "N -1.588 5.823 8.593", "Ga -1.591 5.179 10.421", "N -1.592 3.224 10.436", "Ga -3.183 2.578 11.356", "N 0.000 5.810 11.350", "Ga -0.003 5.164 13.185", "N -0.003 3.211 13.191", "Ga -1.595 2.566 14.107", "N 1.588 5.798 14.107", "Ga 1.586 5.150 15.942", "N 1.585 3.197 15.945", "Ga -0.007 2.553 16.861", "N -0.006 0.600 16.862", "H 0.003 0.512 6.118", "H -3.180 8.093 6.786", "H 0.004 5.696 6.118", "H 0.003 2.909 6.786", "H -3.180 5.697 6.118", "H -3.180 2.909 6.786", "Ga -0.009 5.136 18.698", "N -0.009 3.184 18.699", "Ga -1.601 2.540 19.614", "N 1.582 5.771 19.617", "Ga 1.579 5.123 21.452", "N 1.579 3.170 21.452", "Ga -0.014 2.526 22.366", "N -0.014 0.573 22.373", "Ga 3.165 5.110 24.210", "N -3.202 8.340 24.208", "Ga -3.192 5.137 18.698", "N -3.193 3.184 18.699", "Ga -1.601 7.724 19.617", "N -1.601 5.772 19.618", "Ga -1.604 5.124 21.453", "N -1.604 3.172 21.452", "Ga -3.192 2.528 22.372", "N -0.012 5.760 22.371", "Ga -0.014 5.112 24.206", "N -0.017 3.160 24.200", "Ga -6.374 5.136 18.698", "N -3.192 8.367 18.700", "Ga -4.784 7.724 19.615", "N -4.783 5.771 19.619", "Ga -4.786 5.123 21.455", "N -1.603 8.354 21.457", "Ga -3.197 7.710 22.370", "N -3.195 5.757 22.376", "Ga -3.197 5.111 24.214", "N -3.191 3.158 24.213", "Ga 1.566 2.515 25.119", "N -4.793 5.746 25.129", "Ga -4.800 5.097 26.968", "N -1.609 8.329 26.948", "Ga -3.218 7.686 27.833", "N -3.197 5.739 27.856", "Ga -3.188 5.103 29.690", "N -3.181 3.141 29.654", "Ga -1.663 7.726 30.560", "N -1.606 5.804 30.641", "Ga -1.596 2.516 25.130", "N 1.573 5.748 25.130", "Ga 1.567 5.109 26.970", "N 1.557 3.158 26.949", "Ga 0.004 2.522 27.932", "N -0.025 0.569 27.884", "Ga -3.322 10.270 29.727", "N -3.265 8.317 29.643", "Ga -4.723 7.591 30.793", "N -4.847 5.638 30.605", "Ga -1.606 7.696 25.115", "N -1.601 5.742 25.133", "Ga -1.600 5.089 26.973", "N -1.587 3.139 26.977", "Ga -0.014 7.665 27.843", "N -0.023 5.718 27.922", "Ga 0.122 5.141 29.834", "N 0.049 3.139 29.824", "Ga -1.617 2.572 30.655", "Te 2.138 5.603 33.077", "Pt 4.445 5.064 34.494", "Pt 0.603 2.438 34.073", "Pt 2.099 4.278 35.576", "Pt -5.811 6.256 36.764", "Pt -4.231 8.112 37.980", "Pt -1.820 3.079 33.009", "Pt -0.121 5.027 34.196", "Pt -1.805 1.776 35.525", "Pt -0.258 3.653 36.717", "Pt 1.317 5.527 37.982", "Pt -2.158 5.722 32.675", "Pt -0.999 7.659 34.186", "Pt -2.570 4.397 35.344", "Pt -1.041 6.235 36.668", "Pt -2.627 2.953 37.918", "Pt -4.301 4.292 32.171", "Pt -3.376 6.942 35.382", "Pt -1.831 8.797 36.768", "Pt -3.413 5.536 37.904", "Pt -3.435 8.157 32.852", "Pt -5.818 4.818 39.190", "Pt -4.233 6.695 40.403", "Pt -2.633 8.581 41.613", "Pt -4.227 5.276 42.844", "Pt -2.633 7.159 44.039", "Pt -4.252 3.855 45.301", "Pt -2.698 5.725 46.494", "Pt -1.103 7.622 47.716", "Pt -0.259 2.228 39.171", "Pt 1.328 4.104 40.420", "Pt -0.256 0.805 41.620", "Pt 1.340 2.685 42.853", "Pt -3.429 9.752 44.051", "Pt -5.046 6.446 45.306", "Pt -3.494 8.317 46.494", "Pt -5.081 5.030 47.716", "Pt -1.054 4.820 39.179", "Pt 0.542 6.703 40.403", "Pt -1.053 3.396 41.625", "Pt 0.541 5.274 42.859", "Pt -1.048 1.976 44.050", "Pt 0.520 3.853 45.307", "Pt 2.076 5.725 46.494", "Pt 0.489 2.438 47.716", "Pt -1.832 7.402 39.161", "Pt -3.431 4.109 40.378", "Pt -1.843 5.987 41.607", "Pt -0.250 7.868 42.842", "Pt -1.840 4.570 44.053", "Pt -0.275 6.450 45.312", "Pt -1.902 3.133 46.494", "Pt -0.307 5.030 47.716"]}, "notes_on_the_results": {"warnings": ["In r²SCAN a site about halfway to the interior of GaN differs from the like site there by −0.47 eV, so that reference depends on its depth or its neighbours.", "In r²SCAN the segregation energy from GaN changes by +1.15 eV at the lower density, so the main value isn't a lone dopant's."]}, "run_times": ["r²SCAN relaxation in our DFT code, 25 runs (166 atoms): 448 to 1,778 s each on 16 vCPUs (AMD EPYC).", "search of the dopant's sites with the learned potential PET-MAD (166 atoms): 265 s on 16 vCPUs (Intel Xeon).", "r²SCAN single point in our DFT code, 21 runs (166 atoms): 82 to 1,140 s each on 16 vCPUs (AMD EPYC).", "HSE06 single point in our DFT code, 5 runs (166 atoms): 396 to 1,030 s each on 60 vCPUs (Intel Xeon).", "HSE06 single point in our DFT code, 5 runs (166 atoms): 207 to 294 s each on 32 vCPUs (AMD EPYC).", "r²SCAN relaxation in our DFT code, 6 runs (498 atoms): 832 to 1,677 s each on 60 vCPUs (AMD EPYC, Intel Xeon).", "r²SCAN single point in our DFT code, 3 runs (498 atoms): 662 to 1,082 s each on 60 vCPUs (AMD EPYC, Intel Xeon).", "r²SCAN band edges of a bulk crystal in our DFT code, 2 runs (4 atoms): 7 to 9 s each on 16 vCPUs (AMD EPYC).", "HSE06 band edges of a bulk crystal in our DFT code (4 atoms): 11 s on 16 vCPUs (AMD EPYC)."]}